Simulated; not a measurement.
{"property": "formation energy and charge levels of a defect in a 2D semiconductor or insulator", "host": "monolayer WS₂ (2H)", "formula": "WS2", "defect": "F on a site of S beside F on a site of S in the same plane of atoms", "symbol": "F_S–F_S", "series": ["Atoms on a site of S, beside another of the same in the same plane of atoms, in monolayer WS₂, with what is put in changing", "Monolayers with F on the site of an anion beside F on the site of an anion in the same plane of atoms, with the host changing"], "method": "Plane-wave PAW DFT in our DFT code, on a free-standing monolayer that repeats only in its plane, with no symmetry and no vibrations. r²SCAN+rVV10 made 85 rough relaxations in a cell of 48 sites at one k-point, from different sites, remade bonds, random moves and net spins, and from the lowest neutral shapes among 120 relaxations in a learned potential. The search had no starts from the learned potential PET-MAD. In 3,051 other cases its starts gave a neutral form over 0.1 eV (4% of a typical gap) below the other first starts' in 1.0%, and such a form of another defect in 2.4%. That test covered only neutral states. r²SCAN+rVV10 relaxed the lowest few at each charge in the main cell of 108 sites at Γ, and HSE06, which has no dispersion here, relaxed the lowest few of those, and each charge's shape at the next. r²SCAN+rVV10 also tried HSE06's lowest. rev-vdW-DF2 relaxed only r²SCAN+rVV10's lowest, or failing that HSE06's. Each of these three functionals has its own lattice, which is held. Forces were brought under 0.025 eV/Å. The charges from −2 to +2 were tried. The screened hybrid is a single point on HSE06's structure. It is r²SCAN with a share of exact exchange that follows the sheet's calculated screening, from 7% at short range to 100% at long range. Spin–orbit coupling is only in the values that name it, which are single points with any moment along the normal. Each listed charge's lowest state in the main cell was tested by our DFT code's search for lower electronic states. A charged cell is corrected to a lone defect by our own form of the dielectric-slab correction (after Komsa and others, Phys. Rev. X 4, 031044), with r²SCAN+rVV10's static polarisabilities and the far atoms' potentials.", "lab_check_and_known_error": "This kind missed its lab check for levels, sites and ionisation energies, and passed it for the type of doping. The levels were measured by tunnelling in Mo and W dichalcogenides on substrates, while these sheets are free, and are themselves uncertain by 0.1 to 0.35 eV. With spin–orbit shifts added, HSE06's one-electron levels missed 21 measured depths by 0.30 eV on average (14% of the gap, against a mark of 10%), mostly by being shallower, and ordered 87% of clearly different pairs rightly. Its charge transition levels missed 12 by 0.29 eV (15%), the screened hybrid's by 0.27 (14%), and both ordered only 55% rightly. HSE06 had the measured type of doping in 24 of 26 cases, and the site, shape or spin in 10 of 14, some of them measured on thicker crystals, and two hosts' ionisation energies missed by 3% on average. Before doubtful measurements were set aside those were 25 of 29, 10 of 15 and, for three hosts, 6%. No formation energy was checked against a measurement. In r²SCAN+rVV10, and mostly in Mo and W dichalcogenides, a cell about twice as large moved formation energies and levels by 0.02 eV on average (under 1% of the mean energy or gap), though a shallow carrier's can move by 0.2. In that functional VASP repeated 49 formation energies to 0.02 eV on average (0.7% of their mean size), and 99 levels to under 0.01 eV (0.3% of the gap). In 59 cases from across this kind, a search with three times the starts found an HSE06 state that was over 0.1 eV lower (4% of a typical gap) at 10 of 195 charges, by up to 0.85 eV, though at none in a Mo or W dichalcogenide.", "definitions": "A defect counts as named while its guests stay near their sites and no other atom leaves its own by most of a bond. Other defects of the same atoms, such as swaps, weren't searched in full. Charge transition levels are thermodynamic, between the lowest shapes and spins found at each charge, and include the weakly screened energy of charging a sheet in vacuum. Of the band gaps, only the screened hybrid's and G₀W₀'s have that energy too, so a level just beyond another method's edge (a negative depth) can be inside a free sheet's gap. The screened hybrid's depths can be a few tenths of an eV too large, as its gap is mostly wider than G₀W₀'s and lacks spin–orbit coupling. A substrate or a dielectric would narrow the gap, and make donors and acceptors shallower. A carrier spreads over the cell if its mean weight on the outer half of the atoms is over 60% of that on all. A charge that is only such a carrier isn't counted, and a method that doesn't hold a charge has no value for its levels. A defect that is positive at mid-gap acts as a donor, and one that is negative as an acceptor, while a neutral one may still be a deep trap. There two charges are given where a level lies within 0.1 eV, and a neutral defect's spread carrier counts as given up. The screening length is 2π times the in-plane polarisability. One-electron levels are Kohn–Sham eigenvalues above that method's valence band, aligned by the far atoms with no charge correction. They're among the ten bands on either side of the last filled one, less those that spread over the cell. Without spin or spin–orbit coupling each holds two electrons. HSE06's solid reservoirs have r²SCAN+rVV10's cells, which are scaled to its own minimum unless they hold layers, chains or molecules. In a limit that is rich in one of the host's elements, the monolayer sets the other's, and no further compound is considered. A method in which the monolayer is unstable against its elements has no such limits. Heights count from the bent sheet, and nearest atoms are in Å from the defect's middle, with z along the normal. Moments are Hirshfeld's. A small v is a vacancy.", "notes": ["F_S–F_S(0) is counted, in r²SCAN+rVV10 and the runs that start from it, with another shape. There: One F lies 0.18 Å inwards and 0.30 Å sideways from a site of S, with 2 W at 2.15 Å. From it, that site's other neighbours are 1 W at 2.71 Å. One F lies 0.19 Å inwards and 0.29 Å sideways from a site of S, with 2 W at 2.15 Å. From it, that site's other neighbours are 1 W at 2.70 Å. The two sites are 3.17 Å apart, in one plane of atoms. The F and the other F are 3.14 Å apart.", "F_S–F_S(0) has another spin within 0.05 eV in HSE06, so its spin is undecided.", "In HSE06 the level to the charge -2 lies well inside the conduction band, and isn't listed.", "In HSE06 the charge +2 is stable over less than 0.15 eV, which is within the method's error."], "host_values": {"lattice_constants_Å": {"HSE06": [3.159], "r²SCAN+rVV10": [3.17], "rev-vdW-DF2": [3.173]}, "bonds_in_HSE06_Å": {"W–S": [2.4]}, "band_gap_eV": {"HSE06": 2.36, "screened hybrid": 2.93, "r²SCAN+rVV10": 1.97, "rev-vdW-DF2": 1.86, "r²SCAN+rVV10 with spin–orbit coupling": 1.71, "G₀W₀ from r²SCAN, on HSE06's structure": 2.7}, "valence_band_from_the_vacuum_eV": {"HSE06": -6.11, "screened hybrid": -6.43, "r²SCAN+rVV10": -5.95, "rev-vdW-DF2": -5.93, "r²SCAN+rVV10 with spin–orbit coupling": -5.72}, "static_screening_length_in_r²SCAN+rVV10_Å": 37.7, "formation_energy_eV_per_formula_unit": {"HSE06": -2.74, "r²SCAN+rVV10": -2.55, "rev-vdW-DF2": -2.49}}, "formation_energy_when_neutral_eV": {"caution": "Some of these results are doubtful; see the notes after them.", "from F₂ gas and α-S": {"HSE06": 0.1, "r²SCAN+rVV10": -0.63, "rev-vdW-DF2": -0.44}, "on the two limits": "They are lower bounds, since a guest's own compounds with the host's elements may form first, which can raise them by several eV.", "W-rich, with F from F₂ gas": {"HSE06": -2.64, "r²SCAN+rVV10": -3.18, "rev-vdW-DF2": -2.93}, "S-rich, with F from F₂ gas": {"HSE06": 0.1, "r²SCAN+rVV10": -0.63, "rev-vdW-DF2": -0.44}, "notes_on_the_results": {"caution": ["At the charge 0, r²SCAN+rVV10 has another shape or spin than HSE06, and rev-vdW-DF2 starts from that."]}}, "energy_to_part_it_into_its_two_neutral_defects_eV": {"HSE06": 0.09, "r²SCAN+rVV10": 0.15, "rev-vdW-DF2": 0.33}, "charge_with_the_Fermi_level_at_mid_gap": {"HSE06": "+1 or 0", "screened hybrid": "+1 or 0", "r²SCAN+rVV10": "+1 or 0", "rev-vdW-DF2": "0"}, "charges_stable_within_the_gap": {"HSE06": [2, 1, 0, -1], "screened hybrid": [2, 1, 0, -1]}, "charge_transition_levels": [{"transition": "(+2/+1)", "from_the_vacuum_eV": {"HSE06": -6.02, "screened hybrid": -6.0, "r²SCAN+rVV10": -5.98, "rev-vdW-DF2": -6.01, "r²SCAN+rVV10 with spin–orbit coupling": -5.98}, "above_the_valence_band_eV": {"HSE06": 0.1, "screened hybrid": 0.43, "r²SCAN+rVV10": -0.03, "rev-vdW-DF2": -0.08, "r²SCAN+rVV10 with spin–orbit coupling": -0.26}, "below_the_conduction_band_eV": {"HSE06": 2.26, "screened hybrid": 2.49, "r²SCAN+rVV10": 2.0, "rev-vdW-DF2": 1.95, "r²SCAN+rVV10 with spin–orbit coupling": 1.97}}, {"transition": "(+1/0)", "caution": "Some of these results are doubtful; see the notes after them.", "from_the_vacuum_eV": {"HSE06": -4.98, "screened hybrid": -4.97, "r²SCAN+rVV10": -5.03, "rev-vdW-DF2": -5.27, "r²SCAN+rVV10 with spin–orbit coupling": -5.05}, "above_the_valence_band_eV": {"HSE06": 1.14, "screened hybrid": 1.47, "r²SCAN+rVV10": 0.92, "rev-vdW-DF2": 0.66, "r²SCAN+rVV10 with spin–orbit coupling": 0.68}, "below_the_conduction_band_eV": {"HSE06": 1.22, "screened hybrid": 1.46, "r²SCAN+rVV10": 1.05, "rev-vdW-DF2": 1.2, "r²SCAN+rVV10 with spin–orbit coupling": 1.03}, "notes_on_the_results": {"caution": ["At the charge 0, r²SCAN+rVV10 has another shape or spin than HSE06, and rev-vdW-DF2 starts from that."]}}, {"transition": "(0/-1)", "caution": "Some of these results are doubtful; see the notes after them.", "from_the_vacuum_eV": {"HSE06": -4.21, "screened hybrid": -4.23, "r²SCAN+rVV10": -4.23, "rev-vdW-DF2": -4.31, "r²SCAN+rVV10 with spin–orbit coupling": -4.24}, "above_the_valence_band_eV": {"HSE06": 1.9, "screened hybrid": 2.2, "r²SCAN+rVV10": 1.72, "rev-vdW-DF2": 1.61, "r²SCAN+rVV10 with spin–orbit coupling": 1.48}, "below_the_conduction_band_eV": {"HSE06": 0.46, "screened hybrid": 0.73, "r²SCAN+rVV10": 0.25, "rev-vdW-DF2": 0.25, "r²SCAN+rVV10 with spin–orbit coupling": 0.23}, "notes_on_the_results": {"caution": ["At the charge 0, r²SCAN+rVV10 has another shape or spin than HSE06, and rev-vdW-DF2 starts from that."]}}], "agreement_of_the_methods": "HSE06, r²SCAN+rVV10 and rev-vdW-DF2 disagree on the sign of the formation energy from the elements, and span 0.73 eV, or 116% of the largest. HSE06, screened hybrid, r²SCAN+rVV10 and rev-vdW-DF2 agree on its charge at mid-gap, though a level lies close to there. From the vacuum, the 4 functionals' (+2/+1) levels span 0.04 eV, or 2% of HSE06's gap. From the vacuum, the 4 functionals' (+1/0) levels span 0.30 eV, or 13% of HSE06's gap. From the vacuum, the 4 functionals' (0/-1) levels span 0.10 eV, or 4% of HSE06's gap.", "states": [{"charge": 2, "method": "HSE06", "net_spin_μB": 0, "structure": "One F lies 0.36 Å inwards from a site of S, with 3 W at 2.19 (×2) and 2.22 Å. One F lies 0.36 Å inwards from a site of S, with 3 W at 2.19 (×2) and 2.23 Å. The two sites are 3.15 Å apart, in one plane of atoms. The F and the other F are 3.07 Å apart.", "Bader_charges_e": ["F -0.73", "F -0.73"], "one_electron_levels_in_the_gap_eV": {"HSE06": ["1.79: empty, 66% on W, 27% on S, 7% on F", "1.91: empty, 59% on W, 31% on S, 10% on F", "1.96: empty, 64% on W, 26% on S, 9% on F", "2.15: empty, 68% on W, 25% on S, 6% on F", "2.35: empty, 61% on W, 31% on S, 8% on F"], "r²SCAN+rVV10 with spin–orbit coupling": ["1.04 (×2): empty", "1.12 (×2): empty", "1.35 (×2): empty", "1.46 (×4): empty", "1.62 (×2): empty"]}, "charge_correction_eV": 3.08, "nearest_atoms": ["F 0.77 -1.33 1.14", "F -0.77 1.33 1.15", "W -0.78 -0.45 -0.13", "W 2.35 -0.45 -0.10", "W 0.78 2.26 -0.10", "W 0.79 -3.19 -0.07", "W -2.37 2.28 -0.07", "S 0.78 -1.39 -1.65", "S -0.82 1.37 -1.65", "S -2.27 -1.31 1.51", "S 2.29 1.32 1.49", "S 3.89 -1.35 1.51", "S 0.77 4.04 1.51", "S -3.89 1.38 1.53", "S -0.75 -4.06 1.53", "S -2.34 4.07 1.52", "S 2.35 -4.06 1.52"]}, {"charge": 1, "method": "HSE06", "net_spin_μB": 1, "structure": "One F lies 0.38 Å inwards from a site of S, with 3 W at 2.17, 2.20 and 2.24 Å. One F lies 0.22 Å inwards and 0.30 Å sideways from a site of S, with 2 W at 2.13 Å. From it, that site's other neighbours are 1 W at 2.70 Å. The two sites are 3.15 Å apart, in one plane of atoms. The F and the other F are 3.45 Å apart.", "largest_moments_μB": ["W 0.73", "F 0.06"], "Bader_charges_e": ["F -0.73", "F -0.74"], "one_electron_levels_in_the_gap_eV": {"HSE06": ["0.41: up, filled, 64% on W, 25% on S, 10% on F", "2.09: up, empty, 67% on W, 27% on S, 5% on F", "2.21: up, empty, 62% on W, 29% on S, 9% on F", "2.33: up, empty, 67% on W, 28% on S, 5% on F", "2.14: down, empty, 62% on W, 29% on S, 10% on F", "2.20: down, empty, 69% on W, 26% on S", "2.31: down, empty, 62% on W, 30% on S, 9% on F", "2.36: down, empty, 66% on W, 29% on S, 6% on F"], "r²SCAN+rVV10 with spin–orbit coupling": ["0.43: filled", "1.33: empty", "1.42 (×2): empty", "1.52 (×2): empty", "1.66: empty", "1.69: empty"]}, "charge_correction_eV": 0.77, "nearest_atoms": ["F 0.79 -1.53 1.10", "F -0.79 1.53 1.29", "W 0.75 2.12 -0.05", "W -2.35 2.15 -0.03", "W 2.35 -0.61 -0.10", "W 0.80 -3.36 -0.12", "W -0.78 -0.68 -0.26", "S 0.85 -1.57 -1.72", "S 0.78 3.93 1.53", "S -2.35 3.96 1.54", "S -0.82 1.23 -1.63", "S -2.23 -1.45 1.44", "S 2.27 1.16 1.51", "S 3.88 -1.51 1.50", "S -3.88 1.22 1.54", "S -0.76 -4.21 1.48", "S 2.34 -4.22 1.50", "W -0.79 4.86 -0.03"], "next_states_found": [{"higher_by_eV": {"HSE06": 0.07}, "net_spin_μB": 1, "structure": "One F lies 0.19 Å inwards and 0.46 Å sideways from a site of S, with 2 W at 2.08 and 2.16 Å. From it, that site's other neighbours are 1 W at 2.79 Å. One F lies 0.35 Å inwards from a site of S, with 3 W at 2.20 (×2) and 2.21 Å. The two sites are 3.16 Å apart, in one plane of atoms. The F and the other F are 2.74 Å apart."}, {"higher_by_eV": {"HSE06": 0.21}, "net_spin_μB": 1, "structure": "One F lies 0.37 Å inwards and 0.06 Å sideways from a site of S, with 3 W at 2.20, 2.22 and 2.25 Å. One F lies 0.37 Å inwards and 0.06 Å sideways from a site of S, with 3 W at 2.20, 2.22 and 2.25 Å. The two sites are 3.16 Å apart, in one plane of atoms. The F and the other F are 3.05 Å apart."}]}, {"charge": 0, "method": "HSE06", "net_spin_μB": 0, "structure": "One F lies 0.36 Å outwards and 1.13 Å sideways from a site of S, with 1 W at 1.95 Å. From it, that site's other neighbours are 2 W at 2.96 and 3.44 Å. One F lies 0.28 Å inwards and 0.30 Å sideways from a site of S, with 3 W at 2.11, 2.13 and 2.61 Å. The two sites are 3.15 Å apart, in one plane of atoms. The F and the other F are 2.41 Å apart.", "Bader_charges_e": ["F -0.70", "F -0.73"], "one_electron_levels_in_the_gap_eV": {"HSE06": ["0.27: filled, 64% on W, 31% on S, 6% on F", "1.89: empty, 64% on W, 32% on S", "2.04: empty, 68% on W, 27% on S, 5% on F"], "r²SCAN+rVV10 with spin–orbit coupling": ["0.71 (×2): filled", "1.50 (×2): empty", "1.68 (×2): empty"]}, "nearest_atoms": ["F 0.08 -0.41 1.89", "F -0.84 1.73 1.28", "W -0.63 -0.59 0.08", "W -2.40 2.35 0.01", "W 0.75 2.33 -0.01", "W 2.27 -0.46 -0.09", "W 0.78 -3.09 -0.14", "S -2.38 -1.37 1.55", "S -0.82 1.28 -1.45", "S 2.28 1.35 1.51", "S 0.75 4.14 1.55", "S -2.39 4.17 1.56", "S 3.82 -1.34 1.50", "S -0.75 -3.99 1.49", "S 2.30 -3.98 1.48", "S -3.94 1.43 1.59", "S 0.74 -1.31 -1.70", "W -0.82 5.05 -0.02"], "next_states_found": [{"higher_by_eV": {"HSE06": 0.0}, "net_spin_μB": 2, "structure": "One F lies 0.26 Å inwards and 0.25 Å sideways from a site of S, with 2 W at 2.12 and 2.15 Å. From it, that site's other neighbours are 1 W at 2.71 Å. One F lies 0.26 Å inwards and 0.26 Å sideways from a site of S, with 2 W at 2.12 and 2.14 Å. From it, that site's other neighbours are 1 W at 2.71 Å. The two sites are 3.16 Å apart, in one plane of atoms. The F and the other F are 3.58 Å apart."}, {"higher_by_eV": {"HSE06": 0.01}, "net_spin_μB": 0, "structure": "One F lies 0.17 Å inwards and 0.32 Å sideways from a site of S, with 2 W at 2.14 Å. From it, that site's other neighbours are 1 W at 2.74 Å. One F lies 0.18 Å inwards and 0.31 Å sideways from a site of S, with 2 W at 2.14 Å. From it, that site's other neighbours are 1 W at 2.73 Å. The two sites are 3.16 Å apart, in one plane of atoms. The F and the other F are 3.14 Å apart."}]}, {"charge": -1, "method": "HSE06", "net_spin_μB": 1, "structure": "One F lies 0.42 Å outwards and 1.19 Å sideways from a site of S, with 1 W at 1.94 Å. From it, that site's other neighbours are 2 W at 3.11 and 3.54 Å. One F lies 0.26 Å inwards and 0.36 Å sideways from a site of S, with 2 W at 2.09 and 2.15 Å. From it, that site's other neighbours are 1 W at 2.75 Å. The two sites are 3.16 Å apart, in one plane of atoms. Of the host's atoms, these have drawn together: W–W from 3.16 to 2.76 Å. The F and the other F are 2.41 Å apart.", "largest_moments_μB": ["W 0.46", "W 0.20"], "Bader_charges_e": ["F -0.70", "F -0.73"], "one_electron_levels_in_the_gap_eV": {"HSE06": ["0.31: up, filled, 64% on W, 32% on S", "1.16: up, filled, 65% on W, 32% on S", "0.47: down, filled, 65% on W, 30% on S, 5% on F", "2.06: down, empty, 65% on W, 32% on S"], "r²SCAN+rVV10 with spin–orbit coupling": ["0.18: filled", "0.27: filled", "0.98: filled", "1.39: empty"]}, "charge_correction_eV": 0.81, "nearest_atoms": ["F 0.05 -0.40 1.96", "F -0.82 1.75 1.31", "W -0.55 -0.73 0.15", "W -2.37 2.33 0.04", "W 0.78 2.31 -0.01", "W 2.32 -0.42 -0.15", "W 0.74 -3.15 -0.16", "S -2.37 -1.44 1.58", "S -0.80 1.19 -1.38", "S 0.77 4.12 1.56", "S 2.30 1.32 1.51", "S -2.37 4.15 1.58", "S 3.83 -1.34 1.47", "S 2.29 -4.01 1.46", "S -0.76 -4.04 1.50", "S -3.91 1.39 1.61", "S 0.78 -1.35 -1.71", "W -0.81 5.03 -0.01"], "next_states_found": [{"higher_by_eV": {"HSE06": 0.07}, "net_spin_μB": 1, "structure": "One F lies 0.31 Å outwards and 1.04 Å sideways from a site of S, with 1 W at 1.99 Å. From it, that site's other neighbours are 2 W at 2.84 and 3.40 Å. One F lies 0.22 Å inwards and 0.36 Å sideways from a site of S, with 2 W at 2.10 and 2.15 Å. From it, that site's other neighbours are 1 W at 2.65 Å. The two sites are 3.16 Å apart, in one plane of atoms. The F and the other F are 2.52 Å apart."}]}], "lowest_neutral_shapes_of_the_search": [{"method": "r²SCAN+rVV10, roughly, in the small cell", "above_the_lowest_eV": 0.0, "net_spin_μB": 0, "structure": "One F lies 0.18 Å inwards and 0.31 Å sideways from a site of S, with 2 W at 2.15 Å. From it, that site's other neighbours are 1 W at 2.71 Å. One F lies 0.18 Å inwards and 0.30 Å sideways from a site of S, with 2 W at 2.15 Å. From it, that site's other neighbours are 1 W at 2.70 Å. The two sites are 3.16 Å apart, in one plane of atoms. The F and the other F are 3.14 Å apart."}, {"method": "r²SCAN+rVV10, roughly, in the small cell", "above_the_lowest_eV": 0.08, "net_spin_μB": 0, "structure": "One F lies 0.35 Å outwards and 1.09 Å sideways from a site of S, with 1 W at 1.96 Å. From it, that site's other neighbours are 2 W at 2.95 and 3.39 Å. One F lies 0.29 Å inwards and 0.27 Å sideways from a site of S, with 3 W at 2.12, 2.15 and 2.57 Å. The two sites are 3.16 Å apart, in one plane of atoms. The F and the other F are 2.43 Å apart."}, {"method": "r²SCAN+rVV10, roughly, in the small cell", "above_the_lowest_eV": 0.22, "net_spin_μB": 2, "structure": "One F lies 0.24 Å inwards and 0.30 Å sideways from a site of S, with 3 W at 2.15 (×2) and 2.62 Å. One F lies 0.18 Å inwards and 0.32 Å sideways from a site of S, with 2 W at 2.13 and 2.19 Å. From it, that site's other neighbours are 1 W at 2.70 Å. The two sites are 3.17 Å apart, in one plane of atoms. The F and the other F are 3.50 Å apart."}, {"method": "r²SCAN+rVV10, roughly, in the small cell", "above_the_lowest_eV": 0.25, "net_spin_μB": 0, "structure": "One F lies 0.36 Å inwards from a site of S, with 3 W at 2.17, 2.20 and 2.28 Å. One F lies 0.50 Å sideways from a site of S, with 2 W at 2.13 and 2.19 Å. From it, that site's other neighbours are 1 W at 2.94 Å. The two sites are 3.16 Å apart, in one plane of atoms. The F and the other F are 3.69 Å apart."}], "run_times": ["r²SCAN+rVV10 single point in our DFT code (48 atoms): 13 s on 4 vCPUs (AMD EPYC).", "r²SCAN+rVV10 rough relaxations of the search, up to eight in turn, in our DFT code, 18 runs (48 atoms): 74 to 1,186 s each on 4 vCPUs (AMD EPYC 9755).", "relaxations with a learned potential, and not DFT (48 atoms): 3 s on one shared H100.", "r²SCAN+rVV10 single point in our DFT code, 7 runs (108 atoms): 25 to 125 s each on 16 vCPUs (AMD EPYC, AMD EPYC 9755).", "r²SCAN+rVV10 relaxation in our DFT code, 15 runs (108 atoms): 92 to 295 s each on 16 vCPUs (AMD EPYC 9755, Intel Xeon 6975P-C).", "HSE06 single point in our DFT code (108 atoms): 15 s on one H200.", "HSE06 relaxation in our DFT code, 15 runs (108 atoms): 12 to 61 s each on one H100.", "HSE06 search for a lower electronic state in our DFT code, 8 runs (108 atoms): 36 to 62 s each on one H100.", "r²SCAN+rVV10 search for a lower electronic state in our DFT code, 8 runs (108 atoms): 358 to 1,403 s each on 16 vCPUs (AMD EPYC 9755).", "screened hybrid single point in our DFT code (108 atoms): 26 s on one H100.", "screened hybrid single point with a search for a lower electronic state in our DFT code, 5 runs (108 atoms): 39 to 102 s each on one H100.", "rev-vdW-DF2 single point in our DFT code (108 atoms): 22 s on 16 vCPUs (AMD EPYC).", "rev-vdW-DF2 relaxation with a search for a lower electronic state in our DFT code, 5 runs (108 atoms): 88 to 320 s each on 16 vCPUs (AMD EPYC 9755, Intel Xeon 6975P-C).", "r²SCAN+rVV10 spin–orbit single point in our DFT code (108 atoms): 12 s on one H200.", "r²SCAN+rVV10 spin–orbit single point with a search for a lower electronic state in our DFT code, 5 runs (108 atoms): 18 to 37 s each on one H100."]}